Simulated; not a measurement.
{"formula": "Ag3(NO3)2(SCN)", "space_group": "P-1", "property": "band gap", "method": {"name": "HSE06, without phonons or spin–orbit coupling, but for the values that name the coupling", "program": "dft", "known_error": "In our tests on 80 compounds of Cu or Ag, HSE06 missed the measured gap by 0.35 eV on average, and was usually too narrow."}, "notes": ["HSE06's band edges were sought on its k-mesh, at points where the ground state's bands lie at or near their edges, and where its own levels pointed to a narrower gap. So a place that symmetry doesn't fix is usually taken from those bands, and is only rough.", "Coordinates of k are in the reciprocal axes of the conventional cell."], "structure": {"cell": {"a": 6.287, "b": 7.959, "c": 8.075, "alpha": 105.9, "beta": 93.64, "gamma": 91.57}, "sites": [["Ag", "1a", 0, 0, 0], ["Ag", "1d", 0.5, 0, 0], ["Ag", "2i", 0.0471, 0.648, 0.3143], ["Ag", "2i", 0.4502, 0.2728, 0.6342], ["C", "2i", 0.2748, 0.6073, 0.9388], ["N", "2i", 0.1711, 0.942, 0.6335], ["N", "2i", 0.265, 0.4851, 0.8179], ["N", "2i", 0.316, 0.3178, 0.2837], ["S", "2i", 0.2808, 0.7786, 0.1089], ["O", "2i", 0.0731, 0.8006, 0.6202], ["O", "2i", 0.1924, 0.0582, 0.7772], ["O", "2i", 0.2502, 0.9736, 0.5062], ["O", "2i", 0.2423, 0.3009, 0.1332], ["O", "2i", 0.2793, 0.4499, 0.4044], ["O", "2i", 0.4299, 0.2026, 0.3189]], "relaxed_in": "r²SCAN", "starting_structure": "a measured one from the Crystallography Open Database"}, "values": {"band_gap_eV": 3.4, "gap_type": "indirect", "valence_top_at": "Γ", "conduction_bottom_at": "zone-boundary point k = (0.5, 0, 0)", "least_direct_gap_eV": 3.55, "least_direct_gap_at": "near k = (0.17, 0.07, −0.01)", "band_gap_with_spin_orbit_eV": 3.37}, "ground_state": {"method": "r²SCAN", "program": "dft", "energy_above_hull_meV_per_atom": 654, "band_gap_eV": 2.31, "magnetic_order": "none"}, "notes_on_the_results": {"notes": ["The gap with spin–orbit coupling is HSE06's, less the 0.03 eV that the coupling takes from the gap in r²SCAN on this structure."]}, "run_times": {"this_property": ["HSE06 single point with band energies (28 atoms, 24 k-points, bands at 5 k-points): 38 s on 16 vCPUs (AMD EPYC).", "r²SCAN+SOC single point with band energies (28 atoms, 24 k-points, with a search for the band edges over many further k-points): 25 s on 16 vCPUs (AMD EPYC).", "Together these used 17 vCPU-minutes.", "Of these, the runs added for a study of the band edges with spin–orbit coupling (methods run: r²SCAN+SOC) used 6.7 vCPU-minutes.", "A calculation may also rest on runs that weren't added for it."]}}